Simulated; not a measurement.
{"formula": "InAl11O17", "space_group": "P6_3/mmc", "property": "refractive index and optical absorption", "method": {"name": "r²SCAN by independent particles, moved to HSE06's gap, without excitons, local fields, phonons or spin–orbit coupling", "program": "dft", "known_error": "In our tests on 54 crystals with direct gaps over 1.2 eV, it missed the refractive index measured below the gap by 3% on average, while Abbe numbers were about a quarter too high, and absorption near the edge was often only half the measured."}, "notes": ["The remaining notes are on the crystal's structure and ground state.", "The gap in r²SCAN is typically 20 to 30% too narrow, by our tests."], "structure": {"cell": {"a": 5.597, "c": 22.855}, "sites": [["In", "2c", "1/3", "2/3", 0.25], ["Al", "2a", 0, 0, 0], ["Al", "4f", "1/3", "2/3", 0.5247], ["Al", "4f", "1/3", "2/3", 0.6752], ["Al", "12k", 0.1673, 0.3346, 0.1053], ["O", "2d", "1/3", "2/3", 0.75], ["O", "4e", 0, 0, 0.1396], ["O", "4f", "1/3", "2/3", 0.0548], ["O", "12k", 0.157, 0.314, 0.5491], ["O", "12k", 0.4985, 0.997, 0.1436]], "relaxed_in": "r²SCAN", "starting_structure": "a calculated one from the Materials Project"}, "values": {"refractive_index_at_long_wavelengths": 1.74, "electronic_permittivity": 3.01, "refractive_index_at_589_nm": 1.76, "birefringence_at_long_wavelengths": 0.001, "birefringence_at_589_nm": 0.006, "abbe_number": 37, "onset_of_direct_absorption_at_1_per_μm_eV": 4.8, "onset_above_band_gap_eV": 0.06, "onset_of_direct_absorption_at_10_per_μm_eV": 4.82, "direct_absorption_at_589_nm_per_μm": 0, "efficiency_of_an_ideal_solar_cell_0.5_μm_thick_by_direct_absorption_percent": 0.0}, "ground_state": {"method": "r²SCAN", "program": "dft", "energy_above_hull_meV_per_atom": 38, "magnetic_order": "none"}, "notes_on_the_results": {"notes": ["Every transition is moved up by 0.69 eV, which makes the least direct gap 4.80 eV, as in HSE06. The band gap in HSE06 is 4.74 eV, and without phonons nothing is absorbed between the two.", "The transition across r²SCAN's least direct gap, at M, is allowed: its Kane energy 2|p|²/m is 1.66 eV, as a mean over polarisations (2.5 across c and 0.00 along c). Several states lie at each end, and the Kane energy is summed over those at one end.", "Some polarisation reaches 1 per μm at 4.80 eV, and at 5.63 eV all of them do, a spread of 0.83 eV. By axis, it is first reached at 4.80 eV across c and 5.63 eV along c.", "Up to 12 eV, the mean ε₂, smoothed, has peaks of 2.3 at 5.0 eV, 1.3 at 6.1 eV, 2.9 at 7.1 eV and 1.4 at 8.7 eV.", "The onsets share the error of HSE06's gap. In our tests on crystals other than halides to which it gave 4 to 6 eV, HSE06 missed 14 measured band gaps by 0.4 eV on average, nearly always too narrow, and 28 edges of absorption by as much, either way."]}, "run_times": {"this_property": ["HSE06 single point with band energies (58 atoms, 16 k-points, bands at 1 k-point): 41 s on 16 vCPUs (AMD EPYC).", "r²SCAN single point with independent-particle optics, 2 runs (58 atoms, 50 k-points): 23 s (1 k-point for the optics, 90 empty bands) and 11 min (146 empty bands) on 16 vCPUs (AMD EPYC).", "Together these used 3.1 vCPU-hours."]}}